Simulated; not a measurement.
{"formula": "Rb2BaNpO5", "space_group": "Immm", "property": "band gap", "method": {"name": "HSE06, without phonons or spin–orbit coupling", "program": "dft", "known_error": "We have no test on such magnets, and in our tests on four magnetic dioxides of actinides HSE06 missed the measured gap by 0.3 eV on average."}, "notes": ["Whether the gap is direct is judged in the zone of the magnetic cell, which is twice as large as the crystal's primitive cell and folds its bands.", "Spin–orbit coupling, which is left out, splits a partly filled f shell, and may change this gap markedly.", "The remaining notes are on the crystal's structure and ground state.", "A partly filled 5f shell has several states in r²SCAN, and a calculation can end in one that is up to 0.1 eV per atom above the lowest, with another gap and another ranking of the magnetic orders.", "The ground state's moments on neptunium are the spins alone, without the orbital moments that spin–orbit coupling brings. The real moments on neptunium, and their order, may be quite different, or they may vanish.", "r²SCAN puts the filled 5f levels of neptunium too high and the empty ones too low, so the real gap may be much wider than r²SCAN's, as it was by 1.5 to 2 eV in our tests of three dioxides.", "r²SCAN can choose the wrong magnetic order, or give one to a crystal that really has none."], "values": {"band_gap_eV": 4.03, "gap_type": "direct", "least_direct_gap_eV": 4.03, "band_gap_with_spin_orbit_eV": null}, "structure": {"cell": {"a": 4.269, "b": 6.084, "c": 13.389}, "sites": [["Rb", "4i", 0, 0, 0.2796], ["Ba", "2b", 0, 0.5, 0.5], ["Np", "2d", 0.5, 0, 0.5], ["O", "2c", 0.5, 0.5, 0], ["O", "8l", 0, 0.2598, 0.1045]], "relaxed_in": "r²SCAN", "starting_structure": "a calculated one from the Alexandria database"}, "ground_state": {"method": "r²SCAN", "program": "dft", "energy_above_hull_meV_per_atom": 2, "band_gap_eV": 2.02, "band_gap_with_spin_orbit_eV": 1.64, "magnetic_order": "antiferromagnetic"}, "notes_on_the_results": {"notes": ["HSE06 with spin–orbit coupling isn't set up here for magnets. The change that the coupling makes in r²SCAN would leave a gap of 3.66 eV, but what it does to this partly filled shell there needn't hold in HSE06."]}, "run_times": {"this_property": ["HSE06 single point with band energies, 2 runs (18 atoms, 3×3×3 k-mesh, bands at 5 k-points, spin-polarised): 3.3 to 4.0 min each on 16 vCPUs (AMD EPYC).", "PBEsol+U single point, 2 runs (18 atoms, 8 k-points, spin-polarised): 18 to 24 s each on 4 vCPUs (Intel Xeon).", "PBEsol+U search for the lowest filling of the orbitals (18 atoms, 8 k-points, spin-polarised, light settings): 15 s on 4 vCPUs (Intel Xeon).", "Together these used 2.0 vCPU-hours."]}}